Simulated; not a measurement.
{"material": "Zr₃In on AlN(000-1)", "family": "contacts to nitride semiconductors", "design": {"semiconductor": "AlN", "face": "(000-1)", "contact": "Zr3In"}, "name": "Zr₃In on AlN(000-1)", "semiconductor": "AlN", "semiconductor_face": "(000-1)", "contact": "Zr3In", "contact_structure": "relaxed from COD 1539279", "contact_space_group": "Pm-3m", "spin": "none, so any magnetic order is left out", "terminating_element": null, "segregated_element": null, "method": "Periodic cells of alternating semiconductor and contact, each with two interfaces and its own orientation of the contact, which takes the strain. The learned potential PET-MAD chose each cell's endings and arrangement. Our DFT code then relaxed all but the semiconductor's middle in r²SCAN (PAW, 480 eV). A barrier joins r²SCAN's Fermi level to the bulk's HSE06 band edges through the electrostatic potential in that middle, with spin–orbit coupling in the valence edge. It is the named face's, and the interface energy is the mean of that face's and the opposite one's. The interface energy is against the bulk semiconductor and the strained contact, whose strain energy is the learned potential's, at the chemical potentials given, which are in the middle of any range that is left free, and against the pure element for any added atoms. That with no reservoir has each cell at the potentials that favour it least, of those that the two crystals allow. A relaxation has settled once its forces are under 0.12 eV/Å and the next step promises under 0.03 eV, or once they are under 0.35 eV/Å and two steps have gained under 0.03 eV.", "check_against_measurements": {"summary": "This method failed its comparison with measurements on such contacts. Against published electron barriers of 13 contacts on GaN and AlN, it was 1.16 eV off (root mean square), though studies of n-type and p-type layers differ by more than that among themselves. Within one study, the difference between two contacts was 1.00 eV off, which is worse than the 0.42 eV of predicting none. AlGaN₂, BN, most compounds and interface energies are unchecked. That comparison came before the search was made to favour stoichiometric faces, and a rerun of most of its cases was still worse than predicting none. The calculated gaps of GaN and AlN are 3.15 and 5.61 eV, against a measured 3.43 (Liu et al., MRS Proceedings) and 6.02 (Physical Review B 82, 075208, 2010). So these values are this method's, and aren't known to be a real contact's.", "properties": {}}, "notes": ["with one cell, the barrier is that of the arrangement found, and another search could give a different one", "on this polar face the barrier is rough, as the potential's slope in the semiconductor's middle is followed in a straight line to the face", "every interface is clean and at 0 K; the search lets the outer 3 to 4 Å of each crystal mix, which for a reactive metal can take up most or all of the contact, as that may be only 11 Å thick", "the search is short and can miss the lowest arrangement, and the barriers have no image lowering or band bending", "the k-mesh is shifted to leave out the zone's centre, so states at a band's very edge aren't sampled; a negative barrier means that the Fermi level lies in the band, and its size is rough", "VASP supplied the band edges' small steps from the k-mesh to the true extrema, and the spin–orbit shift", "in choosing the cells, any more or less N than a stoichiometric face has was priced at whichever end of the semiconductor's range of chemical potentials favours it least", "the search could add or remove outer atoms, so the element that meets the contact needn't be the one that usually ends this face"], "electron_barrier_eV": 0.64, "hole_barrier_eV": 4.97, "hse06_band_gap_eV": 5.61, "interface_energy_J_per_m2": 1.09, "interface_energy_with_no_reservoir_J_per_m2": 1.29, "values_are": "means over the cells", "cells_without_a_result": 0, "barrier_standard_error_eV": 0.27, "barrier_standard_error_is": "from the 0.27 eV by which such a contact's cells usually scatter", "chemical_potentials_against_the_elements_eV": {"Al": -1.63, "N": -1.63, "Zr": -0.2, "In": -0.61}, "cells": [{"contact_face": "(111)", "contact_strains_percent": [-1.6, -1.6], "area_angstrom2": 33.4, "formula": "Al36In5N36Zr19", "electron_barrier_eV": 0.64, "hole_barrier_eV": 4.97, "interface_energy_J_per_m2": 1.09, "rough_electron_barrier_at_the_opposite_face_eV": 2.89, "k_mesh": [6, 6, 1], "largest_force_eV_per_angstrom": 0.068, "relaxation_settled": true, "thickest_mixed_layer_angstrom": 0.0, "contact_atoms": 24, "contact_atoms_over_3.6_angstrom_from_the_semiconductors": 16, "structure_from_the_learned_potential": {"lattice_angstrom": [[6.212, 0.0, 0.0], [3.106, 5.38, 0.0], [-0.03, 1.773, 37.849]], "species": ["Zr", "Zr", "Zr", "In", "In", "Zr", "Zr", "Zr", "Al", "Al", "Al", "Al", "N", "N", "N", "N", "Al", "Al", "Al", "Al", "N", "N", "N", "N", "Al", "Al", "Al", "Al", "N", "N", "N", "N", "Al", "Al", "Al", "Al", "N", "N", "N", "N", "Al", "Al", "Al", "Al", "N", "N", "N", "N", "Al", "Al", "Al", "Al", "N", "N", "N", "N", "Al", "Al", "Al", "Al", "N", "N", "N", "N", "Al", "Al", "Al", "Al", "N", "N", "N", "N", "Al", "Al", "Al", "Al", "N", "N", "N", "N", "Zr", "Zr", "Zr", "Zr", "Zr", "Zr", "Zr", "In", "In", "Zr", "Zr", "Zr", "In", "Zr", "Zr", "Zr"], "cartesian_positions_angstrom": [[3.126, 1.799, -15.267], [4.672, 4.474, -15.269], [6.22, 1.798, -15.268], [7.778, 4.485, -15.218], [1.565, 0.898, -12.681], [3.103, 3.595, -12.628], [6.232, 3.59, -12.628], [4.671, 0.883, -12.627], [4.662, 2.688, -10.269], [3.077, 0.017, -10.23], [1.554, 2.656, -10.227], [0.031, 0.016, -10.226], [6.214, 3.587, -9.702], [4.659, 0.894, -9.701], [3.107, 3.585, -9.702], [1.554, 0.896, -9.567], [6.213, 3.588, -7.75], [3.105, 3.587, -7.75], [4.659, 0.895, -7.75], [1.554, 0.897, -7.689], [4.66, 2.69, -7.197], [6.223, 5.373, -7.174], [7.765, 2.702, -7.175], [9.308, 5.373, -7.175], [-0.004, -0.003, -5.258], [7.766, 2.695, -5.257], [6.218, 5.377, -5.257], [4.66, 2.69, -5.266], [4.659, 0.898, -4.689], [6.21, 3.585, -4.689], [1.553, 0.896, -4.697], [3.108, 3.585, -4.689], [4.659, 0.897, -2.781], [6.212, 3.586, -2.781], [1.553, 0.897, -2.781], [3.106, 3.586, -2.781], [0.0, 0.0, -2.193], [7.765, 2.69, -2.193], [6.212, 5.38, -2.193], [4.659, 2.69, -2.193], [0.0, 0.0, -0.294], [7.765, 2.69, -0.294], [6.212, 5.38, -0.294], [4.659, 2.69, -0.294], [4.659, 0.897, 0.294], [6.212, 3.586, 0.294], [1.553, 0.897, 0.294], [3.106, 3.586, 0.294], [4.659, 0.897, 2.193], [6.212, 3.586, 2.193], [1.553, 0.897, 2.193], [3.106, 3.586, 2.193], [0.0, 0.0, 2.781], [7.765, 2.69, 2.781], [6.212, 5.38, 2.781], [4.659, 2.69, 2.781], [0.001, 0.0, 4.662], [7.766, 2.69, 4.663], [6.213, 5.38, 4.662], [4.66, 2.69, 4.662], [4.659, 0.896, 5.291], [6.212, 3.586, 5.291], [1.553, 0.896, 5.291], [3.106, 3.586, 5.291], [4.658, 0.897, 7.158], [6.211, 3.587, 7.16], [3.106, 3.587, 7.16], [1.552, 0.896, 7.16], [1.553, 2.69, 7.798], [3.106, 0.0, 7.803], [4.659, 2.689, 7.803], [6.211, 0.0, 7.802], [1.554, 2.691, 9.651], [3.112, 0.004, 9.656], [4.659, 2.685, 9.657], [6.207, 0.004, 9.656], [3.103, 3.585, 10.35], [1.553, 0.9, 10.35], [6.215, 3.585, 10.351], [4.659, 0.897, 10.356], [4.657, 4.479, 12.07], [7.763, 4.48, 12.15], [3.104, 1.786, 12.15], [6.209, 1.787, 12.151], [6.18, 3.59, 14.733], [3.108, 3.59, 14.734], [1.538, 0.872, 14.739], [4.646, 0.89, 14.716], [7.749, 2.68, 17.373], [6.195, 5.369, 17.378], [9.299, 5.37, 17.378], [4.642, 2.678, 17.376], [4.644, 4.468, 19.972], [6.193, 1.776, 19.988], [3.092, 1.778, 19.988], [7.749, 4.472, 19.989]]}, "structure_relaxed_in_r2scan": {"lattice_angstrom": [[6.212, 0.0, 0.0], [3.106, 5.38, 0.0], [-0.029, 1.777, 37.893]], "species": ["Zr", "Zr", "Zr", "In", "In", "Zr", "Zr", "Zr", "Al", "Al", "Al", "Al", "N", "N", "N", "N", "Al", "Al", "Al", "Al", "N", "N", "N", "N", "Al", "Al", "Al", "Al", "N", "N", "N", "N", "Al", "Al", "Al", "Al", "N", "N", "N", "N", "Al", "Al", "Al", "Al", "N", "N", "N", "N", "Al", "Al", "Al", "Al", "N", "N", "N", "N", "Al", "Al", "Al", "Al", "N", "N", "N", "N", "Al", "Al", "Al", "Al", "N", "N", "N", "N", "Al", "Al", "Al", "Al", "N", "N", "N", "N", "Zr", "Zr", "Zr", "Zr", "Zr", "Zr", "Zr", "In", "In", "Zr", "Zr", "Zr", "In", "Zr", "Zr", "Zr"], "cartesian_positions_angstrom": [[3.139, 1.812, -15.365], [4.673, 4.479, -15.38], [6.217, 1.806, -15.38], [7.78, 4.491, -15.383], [1.561, 0.9, -12.758], [3.071, 3.612, -12.821], [6.251, 3.608, -12.838], [4.664, 0.853, -12.821], [4.662, 2.692, -10.317], [3.102, -0.001, -10.296], [1.55, 2.687, -10.296], [0.002, 0.001, -10.296], [6.208, 3.584, -9.674], [4.658, 0.903, -9.682], [3.111, 3.582, -9.682], [1.553, 0.896, -9.641], [6.211, 3.586, -7.774], [3.107, 3.585, -7.778], [4.658, 0.898, -7.778], [1.553, 0.896, -7.765], [4.658, 2.689, -7.171], [6.215, 5.378, -7.169], [7.765, 2.693, -7.169], [9.314, 5.377, -7.171], [-0.002, -0.001, -5.278], [7.765, 2.691, -5.277], [6.213, 5.379, -5.277], [4.659, 2.69, -5.277], [4.659, 0.897, -4.672], [6.212, 3.586, -4.672], [1.553, 0.896, -4.675], [3.106, 3.586, -4.672], [4.659, 0.897, -2.781], [6.212, 3.586, -2.781], [1.553, 0.897, -2.781], [3.106, 3.586, -2.781], [0.0, 0.0, -2.193], [7.765, 2.69, -2.193], [6.212, 5.38, -2.193], [4.659, 2.69, -2.193], [0.0, 0.0, -0.294], [7.765, 2.69, -0.294], [6.212, 5.38, -0.294], [4.659, 2.69, -0.294], [4.659, 0.897, 0.294], [6.212, 3.586, 0.294], [1.553, 0.897, 0.294], [3.106, 3.586, 0.294], [4.659, 0.897, 2.193], [6.212, 3.586, 2.193], [1.553, 0.897, 2.193], [3.106, 3.586, 2.193], [0.0, 0.0, 2.781], [7.765, 2.69, 2.781], [6.212, 5.38, 2.781], [4.659, 2.69, 2.781], [-0.0, -0.0, 4.674], [7.764, 2.69, 4.674], [6.211, 5.379, 4.674], [4.658, 2.69, 4.674], [4.658, 0.896, 5.276], [6.212, 3.586, 5.278], [1.553, 0.897, 5.278], [3.105, 3.586, 5.278], [4.658, 0.896, 7.167], [6.211, 3.586, 7.171], [3.105, 3.586, 7.171], [1.552, 0.896, 7.171], [1.552, 2.689, 7.771], [3.106, 0.0, 7.769], [4.658, 2.688, 7.769], [6.21, 0.0, 7.769], [1.552, 2.689, 9.66], [3.11, 0.002, 9.656], [4.658, 2.684, 9.656], [6.207, 0.002, 9.656], [3.106, 3.586, 10.289], [1.552, 0.895, 10.291], [6.21, 3.586, 10.291], [4.658, 0.896, 10.297], [4.656, 4.481, 12.03], [7.762, 4.496, 12.09], [3.116, 1.784, 12.09], [6.201, 1.787, 12.099], [6.212, 3.584, 14.721], [3.082, 3.572, 14.712], [1.552, 0.897, 14.722], [4.655, 0.894, 14.663], [7.753, 2.682, 17.317], [6.222, 5.385, 17.308], [9.301, 5.374, 17.309], [4.646, 2.677, 17.309], [4.648, 4.476, 19.908], [6.193, 1.781, 19.914], [3.093, 1.787, 19.912], [7.753, 4.474, 19.913]]}}], "notes_on_the_results": {"notes": ["the search could add or remove atoms at the chemical potentials given, as if from a reservoir, and the interface energy includes what that gained; had the two crystals been their only source, with pure elements left over, the same cells would give 1.29 J/m², or less if those elements reacted in turn"]}, "run_times": ["structure search with the learned potential PET-MAD (96 atoms): 390 s on 16 vCPUs (AMD EPYC).", "r²SCAN relaxation in our DFT code (96 atoms): 314 s on 16 vCPUs (Intel Xeon).", "r²SCAN single point in our DFT code (96 atoms): 392 s on 16 vCPUs (Intel Xeon)."]}